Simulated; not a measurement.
{"formula": "La3P2", "space_group": "R-3m", "property": "plasma frequency and Fermi velocity", "method": {"name": "r²SCAN+rVV10", "program": "The DFT code and BoltzTraP2 26.3.1", "known_error": "In our tests on 28 metals, its plasma frequencies missed the measured ones by 13% in the median and were mostly too high, most of all in the magnets Fe and FeSn, at 1.7 and 2.6 times the measured."}, "notes": ["BoltzTraP2 interpolated the bands from 564 irreducible k-points. The sums over the Fermi surface are at 300 K, without spin–orbit coupling. The plasma frequency is Drude's, unscreened. All electrons are taken to have one mean free path λ, which isn't calculated. Correlations that make electrons heavier are left out.", "These are the figures of the magnetic order that is given, and can change much with that order.", "The remaining notes are on the crystal's structure and ground state.", "r²SCAN+rVV10 can give a metal moments that are too large, or that the real one lacks, and can choose the wrong order."], "values": {"plasma_frequency_eV": 1.9, "rms_fermi_velocity_1e5_m_per_s": 3.48, "resistivity_times_mean_free_path_1e-16_ohm_m2": 48.2, "lowest_plasma_frequency_eV": 0.83, "highest_plasma_frequency_eV": 2.25, "resistivity_times_mean_free_path_along_best_axis_1e-16_ohm_m2": 34.1, "resistivity_times_mean_free_path_along_worst_axis_1e-16_ohm_m2": 276}, "structure": {"cell": {"a": 4.234, "c": 30.381}, "sites": [["La", "3a", 0, 0, 0], ["La", "6c", 0, 0, 0.2222], ["P", "6c", 0, 0, 0.392]], "relaxed_in": "r²SCAN+rVV10", "starting_structure": "a calculated one from the Alexandria database"}, "ground_state": {"method": "r²SCAN+rVV10", "program": "dft", "energy_above_hull_meV_per_atom": 37, "magnetic_order": "antiferromagnetic"}, "notes_on_the_results": {"notes": ["The plasma frequency is 2.25 eV in the ab plane and 0.83 along c, with a root mean square of 1.90. On their own k-mesh, these sums have 0.36 states per eV and atom at the Fermi level.", "The resistivity times λ is 34.1 × 10⁻¹⁶ Ω m² in the ab plane and 276 along c, with a harmonic mean of 48.2."]}, "run_times": {"this_property": ["r²SCAN+rVV10 single point with band energies, 5 runs (10 atoms, 361 k-points, spin-polarised): from 14 s (bands at 32 k-points) to 88 s (bands at 564 k-points) on 16 vCPUs (Intel Xeon), summing to 4.7 min.", "BoltzTraP2, band interpolation and Boltzmann transport, 3 runs (10 atoms, 8 bands): from 4 s (32 irreducible k-points) to 5 s (564 irreducible k-points) on 4 vCPUs (Intel Xeon), summing to 14 s.", "Together these used 76 vCPU-minutes."]}}